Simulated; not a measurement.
{"formula": "C2H8NBr", "space_group": "P2_1/m", "property": "effective masses", "method": {"name": "r²SCAN+rVV10 without spin–orbit coupling or phonons, as the bare bands' conductivity masses, averaged over each edge's carriers at 300 K", "program": "The DFT code and BoltzTraP2 26.3.1"}, "notes": ["A carrier's mass is the harmonic mean over directions.", "The distance to the next band is the least at one k-point, among the states within 0.1 eV of the edge.", "Coordinates of k are in the reciprocal axes of the conventional cell.", "The remaining notes are on the crystal's structure and ground state.", "In a crystal of molecules, the gap in r²SCAN+rVV10 was typically 35 to 45% narrower than by G₀W₀ in our tests."], "caution": "Some of these results are doubtful; see the notes after them.", "structure": {"cell": {"a": 4.459, "b": 6.12, "c": 8.189, "beta": 91.77}, "sites": [["C", "2e", 0.0667, 0.25, 0.2064], ["C", "2e", 0.855, 0.25, 0.0586], ["H", "2e", 0.0369, 0.25, 0.462], ["H", "2e", 0.9814, 0.25, 0.9466], ["H", "4f", 0.2086, 0.1046, 0.2109], ["H", "4f", 0.2394, 0.6121, 0.6347], ["H", "4f", 0.288, 0.6051, 0.9423], ["N", "2e", 0.894, 0.25, 0.3594], ["Br", "2e", 0.4077, 0.25, 0.6656]], "relaxed_in": "r²SCAN+rVV10", "starting_structure": "a calculated one from the Materials Project"}, "values": {"electron_mass_mₑ": 0.78, "electron_masses_by_direction_mₑ": {"along b": 0.55, "at 21° from a": 0.71, "at 6° from [101]": 1.6}, "electron_density_of_states_mass_mₑ": 0.82, "effective_density_of_conduction_states_at_300_K_per_cm3": 1.9e+19, "conduction_bottom_at": "Γ", "distance_to_the_next_conduction_band_eV": 0.8, "hole_mass_mₑ": 4.6, "hole_masses_by_direction_mₑ": {"at 5° from a": 2.0, "along b": 9.0, "at 5° from the normal to the ab plane": 20}, "hole_density_of_states_mass_mₑ": 8.1, "effective_density_of_valence_states_at_300_K_per_cm3": 5.8e+20, "valence_top_at": "near k = (0, 0.2, 0)", "distance_to_the_next_valence_band_eV": 0.0}, "ground_state": {"method": "r²SCAN+rVV10", "program": "dft", "energy_above_hull_meV_per_atom": 47, "magnetic_order": "none"}, "notes_on_the_results": {"notes": ["The valence band comes within 0.02 eV of its top at Γ too.", "The remaining notes are on the crystal's structure and ground state.", "Learned potentials relaxed some other structures of this formula and put them higher, and DFT didn't calculate them, so one may still be lower."], "on_the_method": {"known_error": "We have no test on crystals of molecules or on bands as narrow as its holes', whose masses depend strongly on the functional, and whose real carriers often hop as small polarons."}}, "run_times": {"this_property": ["r²SCAN+rVV10 single point with band energies, 5 runs (24 atoms, 40 k-points): from 6 s (bands at 78 k-points) to 11 s (bands at 280 k-points) on 16 vCPUs (AMD EPYC), summing to 43 s.", "BoltzTraP2, band interpolation and Boltzmann transport (24 atoms, 5 bands, 591 irreducible k-points): 6 s on 4 vCPUs (AMD EPYC).", "Together these used 12 vCPU-minutes."]}}